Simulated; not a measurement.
{"formula": "SrZr(PO4)2", "space_group": "P-1", "property": "point defect", "of": {"defect": "La on Sr's site"}, "method": {"name": "HSE06 supercell at one k-point, with the atoms held where r²SCAN left them after a search in PBEsol, and corrected for its size", "program": "VASP 6.6.1, with our DFT code for the band gap and the permittivities, and pydefect 0.10.1 for the correction"}, "notes": ["Charges from +1 to −1 were calculated, in a supercell of 96 atoms whose images lie 10.8 Å apart. There, at one mean-value k-point, away from Γ, VASP relaxed ten defect structures with PBEsol, and then, with r²SCAN, the best at each charge that the defect held. A relaxation stops, often at its first step in the second functional, once it is predicted to gain under 4 meV more in the first or 8 meV in the second, and that gain is counted. One that runs out of steps may have up to 50 meV left. The size correction (after Kumagai and Oba) uses a static permittivity of 8.6 to 11.8 by axis.", "Only the nearest neighbours are listed, so longer bonds may be left out.", "The remaining notes are on the crystal's structure and ground state.", "The gap in r²SCAN is typically 20 to 30% too narrow, by our tests."], "caution": "Some of these results are doubtful; see the notes after them.", "structure": {"cell": {"a": 5.143, "b": 7.753, "c": 7.911, "alpha": 92.6, "beta": 95.97, "gamma": 90.35}, "sites": [["Sr", "2i", 0.1988, 0.0241, 0.2705], ["Zr", "2i", 0.1614, 0.5268, 0.2224], ["P", "2i", 0.2847, 0.2492, 0.872], ["P", "2i", 0.2995, 0.7098, 0.6251], ["O", "2i", 0.0617, 0.6858, 0.7281], ["O", "2i", 0.0878, 0.2574, 0.7091], ["O", "2i", 0.192, 0.4175, 0.9663], ["O", "2i", 0.2387, 0.0872, 0.961], ["O", "2i", 0.2697, 0.5803, 0.4732], ["O", "2i", 0.3105, 0.8971, 0.5778], ["O", "2i", 0.4301, 0.7266, 0.1679], ["O", "2i", 0.4518, 0.3335, 0.2594]], "relaxed_in": "r²SCAN", "starting_structure": "a calculated one from the Materials Project"}, "values": {"host_band_gap_eV": 6.1, "stable_charges": [1, 0], "further_charges_may_be_stable": true, "transition_levels": [{"charges": "+1/0", "above_valence_band_eV": 5.41, "below_conduction_band_eV": 0.69}]}, "ground_state": {"method": "r²SCAN", "program": "our DFT code", "energy_above_hull_meV_per_atom": 5, "magnetic_order": "none"}, "notes_on_the_results": {"notes": ["VASP then ran HSE06 on two of the defect's structures and on the perfect cell, with the atoms held. Those are the states that were stable in r²SCAN or might become so, with any other spin that lay lowest in PBEsol but that neither of the two could hold, and the hybrid hasn't tested any other charge. The valence-band top is the perfect cell's highest level, moved by r²SCAN's step from its k-point to the true top, and the gap of 6.1 eV is HSE06's by our DFT code.", "As the Fermi level rises through the gap, the defect's charge goes from +1 to 0. (+1/0) lies 5.41 eV above the valence-band top and 0.69 eV below the conduction-band bottom. No negative state was found to be stable in the gap (but no starting structure put a second electron into the first one's distortion).", "Counting from the valence-band top, the study from r²SCAN's energies, in the same gap, has (+1/0) at 4.71 eV. That study's energy at a charge of 0 isn't plain r²SCAN's, whose self-interaction tends to spread a carrier. The trapped electron's energy is taken from its orbital, as calculated in the same structure without that carrier.", "At a charge of +1, it has 9 O at 2.43 to 2.80 Å, where Sr had 9 O at 2.55 to 3.05 Å. At a charge of 0, with one unpaired electron and 92% of the atoms' spin on one Zr, it has 9 O at 2.46 to 2.87 Å, where Sr had 9 O at 2.55 to 3.05 Å.", "With self-interaction taken out, the study in r²SCAN traps an electron 1.39 eV from the conduction-band bottom, at a charge of 0. Methods can differ by half an eV or more on such a carrier, even on one structure.", "Where La has a partly filled d or f shell, its levels are less sure, since its structures and spins come from semilocal functionals, and a hybrid too can misplace such a shell. At a charge of −1 the extra electrons spread widely from each of the search's usual starting structures that settled in PBEsol, whose conduction band lies too low. A DX centre isn't ruled out.", "HSE06 often makes so wide a gap too narrow, by a few tenths of an eV or, in the widest, by over 2 eV, so levels may lie further from one edge or both than is given, and one just inside the true gap may be missed."], "on_the_method": {"known_error": "Twenty donors' levels were 0.13 eV from measured ones on average, but the eight deeper than 0.1 eV were 0.3 off and the worst 1.2."}}, "run_times": {"this_property": ["Our DFT code, r²SCAN single point (24 atoms, 36 k-points): 18 s on 4 vCPUs (Intel Xeon).", "Our DFT code, HSE06 single point with band energies (24 atoms, 16 k-points, bands at 2 k-points): 95 s on 16 vCPUs (AMD EPYC).", "Our DFT code, r²SCAN single point with band energies (24 atoms, 64 k-points, bands at 4 k-points): 11 s on 16 vCPUs (AMD EPYC).", "Our DFT code, r²SCAN DFPT Γ-point phonons, permittivity and Born charges with their ground state (24 atoms, 36 k-points, further k-points of its own for the field's response): 63 s on 16 vCPUs (AMD EPYC).", "pydefect, finite-size charge corrections, 17 runs: 2 to 3 s each on 4 vCPUs (AMD EPYC), summing to 44 s.", "Its runs, timed or not, include those on the perfect crystal, and the semilocal search for the defect's structures."]}}